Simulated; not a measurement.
{"formula": "Rb2TcO4", "space_group": "Pnma", "property": "band gap", "method": {"name": "HSE06, without phonons or spin–orbit coupling", "program": "dft", "known_error": "In our one test on a magnet of a 4d or 5d metal HSE06's gap was about 2 eV wider than the measured one, and in 44 magnetic insulators of 3d metals it missed by 0.7 eV on average."}, "notes": ["An atomic sphere holds only a third to three quarters of a 4d or 5d ion's spin.", "The remaining notes are on the crystal's structure and ground state.", "r²SCAN can choose the wrong magnetic order, or give one to a crystal that really has none."], "caution": "Some of these results are doubtful; see the notes after them.", "values": {"band_gap_eV": 1.53, "gap_type": "direct", "valence_top_at": "Γ", "conduction_bottom_at": "Γ", "least_direct_gap_eV": 1.53, "sizes_of_the_largest_moments_within_atomic_spheres_μB": {"Tc": 0.42}}, "structure": {"cell": {"a": 8.08, "b": 6.241, "c": 11.136}, "sites": [["Rb", "4c", 0.0093, 0.25, 0.2063], ["Rb", "4c", 0.3393, 0.25, 0.9197], ["Tc", "4c", 0.281, 0.25, 0.5774], ["O", "4c", 0.204, 0.25, 0.4278], ["O", "4c", 0.498, 0.25, 0.5676], ["O", "8d", 0.2003, 0.0243, 0.6536]], "relaxed_in": "r²SCAN", "starting_structure": "a guess, made by putting other elements into another crystal's structure, and relaxing or resizing it with learned potentials"}, "ground_state": {"method": "r²SCAN", "program": "dft", "energy_above_hull_meV_per_atom": 6, "band_gap_eV": 0.12, "magnetic_order": "ferromagnetic", "kind_of_order_is_decided_in_this_method": false}, "notes_on_the_results": {"notes": ["Both edges belong to the majority spin.", "HSE06 can hold up moments and open a false gap in a compound of a 4d or 5d metal that is really a metal, as many ruthenates and molybdates are.", "The remaining notes are on the crystal's structure and ground state.", "The crystal lies 6 meV per atom above another structure of this formula, one built by analogy with a form of Rb₂RuO₄, in space group P2_1/c.", "The magnetic order is undecided, since the lowest states are too close to rank with confidence.", "The gap depends on the order: in r²SCAN and on the same k-points, another state, with opposed spins and no net moment, has a gap that is 0.20 eV wider."]}, "run_times": {"this_property": ["HSE06 single point with band energies, 2 runs (28 atoms, 18 k-points, spin-polarised): 62 s (bands at 6 k-points) and 62 s (bands at 5 k-points) on 32 vCPUs (Intel Xeon)."]}}